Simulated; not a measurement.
{"formula": "AgCu2VSe4", "space_group": "P-42m", "property": "Seebeck coefficient against doping and temperature", "of": {"carriers": "holes"}, "method": {"name": "Boltzmann equation at a constant relaxation time, on HSE06's bands with spin–orbit coupling, as our own script fitted them to its levels and r²SCAN's", "program": "The DFT code and BoltzTraP2 26.3.1", "known_error": "In our tests on 16 doped crystals with gaps under 1 eV in r²SCAN, it missed 66 measured coefficients by 20 μV/K in the median, and nine in ten by under 70."}, "notes": ["BoltzTraP2 interpolated the bands from 146 k-points that symmetry leaves distinct, and misses further points near the edges by about 2 meV.", "Each mass is that of one parabolic band with as many holes and the same conductivity or Seebeck coefficient.", "The values without an axis are for grains of all orientations side by side.", "While one sign of carrier conducts, the coefficient depends on how the relaxation time changes with energy, and not on its length. The second set of values has scattering in proportion to the density of states, which in doped crystals missed measurements by more, nearly always falling short, and sometimes had the wrong sign.", "The highest power factor is sought among the dopings of 10¹⁷ to 10²¹ per cm³ that give the coefficient the carriers' own sign, and leave the Fermi level within 0.5 eV of the gap.", "Doping only moves the Fermi level in the static crystal's bands, which is crude at 10²¹ per cm³. Phonon drag and polarons are left out, and whether the crystal can be so doped or so heated isn't calculated.", "The remaining notes are on the crystal's structure and ground state.", "r²SCAN puts Cu's and Ag's filled d levels too high, so such a compound's gap is typically 0.6 to 1.1 eV too narrow, and can close."], "caution": "Some of these results are doubtful; see the notes after them.", "values": {"net_doping_per_cm3": [1e+18, 1e+19, 1e+20, 1e+21], "seebeck_coefficient_microvolt_per_K": {"300 K": [523, 331, 170, 50], "600 K": [645, 448, 258, 95], "900 K": [702, 504, 309, 130]}, "seebeck_coefficient_with_scattering_by_density_of_states_microvolt_per_K": {"300 K": [411, 223, 91, 28], "600 K": [548, 352, 177, 54], "900 K": [620, 423, 234, 79]}, "seebeck_coefficient_by_axis_microvolt_per_K": {"a": {"300 K": [529, 338, 178, 57], "600 K": [658, 461, 270, 108], "900 K": [718, 520, 325, 146]}, "c": {"300 K": [518, 326, 162, 42], "600 K": [633, 436, 246, 80], "900 K": [684, 486, 290, 108]}}, "conductivity_over_relaxation_time_1e18_per_ohm_m_s": {"300 K": [0.037, 0.37, 3.6, 33], "600 K": [0.035, 0.35, 3.4, 31], "900 K": [0.032, 0.32, 3.2, 28]}, "conductivity_over_relaxation_time_by_axis_1e18_per_ohm_m_s": {"a": {"300 K": [0.026, 0.25, 2.5, 26], "600 K": [0.026, 0.26, 2.6, 26], "900 K": [0.025, 0.25, 2.5, 25]}, "c": {"300 K": [0.061, 0.6, 5.7, 45], "600 K": [0.053, 0.53, 5.1, 41], "900 K": [0.045, 0.45, 4.4, 36]}}, "undoped_seebeck_coefficient_microvolt_per_K": {"900 K": 673}, "undoped_seebeck_coefficient_with_scattering_by_density_of_states_microvolt_per_K": {"900 K": 886}, "undoped_seebeck_coefficient_by_axis_microvolt_per_K": {"a": {"900 K": 569}, "c": {"900 K": 807}}, "undoped_conductivity_over_relaxation_time_1e18_per_ohm_m_s": {"900 K": 0.00079}, "undoped_conductivity_over_relaxation_time_by_axis_1e18_per_ohm_m_s": {"a": {"900 K": 0.00066}, "c": {"900 K": 0.001}}, "undoped_carriers_of_each_sign_per_cm3": {"900 K": 2e+16}, "fermi_level_below_the_valence_band_top_eV": {"300 K": [-0.08, -0.02, 0.06, 0.23], "600 K": [-0.23, -0.11, 0.01, 0.21], "900 K": [-0.42, -0.24, -0.05, 0.19]}, "conductivity_mass_in_electron_masses": {"300 K": [0.75, 0.76, 0.78, 0.87], "600 K": [0.81, 0.81, 0.82, 0.92], "900 K": [0.88, 0.88, 0.89, 1.0]}, "seebeck_mass_in_electron_masses": {"300 K": [1.3, 1.3, 1.6, 1.7], "600 K": [1.6, 1.6, 1.7, 1.7], "900 K": [1.7, 1.7, 1.7, 1.7]}, "highest_power_factor_over_relaxation_time_1e10_W_per_m_K2_s": {"300 K": 13, "600 K": 32, "900 K": 50}, "doping_at_that_power_factor_per_cm3": {"300 K": 3e+20, "600 K": 4e+20, "900 K": 7e+20}, "seebeck_coefficient_at_that_power_factor_microvolt_per_K": {"300 K": 104, "600 K": 147, "900 K": 160}, "gap_of_these_bands_eV": 1.59}, "structure": {"cell": {"a": 5.614, "c": 6.082}, "sites": [["Ag", "1a", 0, 0, 0], ["Cu", "2f", 0.5, 0, 0.5], ["V", "1c", 0, 0, 0.5], ["Se", "4n", 0.2466, 0.2466, 0.2834]], "relaxed_in": "r²SCAN", "starting_structure": "a calculated one, made by putting other elements into a structure from the Materials Project or the Crystallography Open Database and relaxing it with the learned potential PET-OMat"}, "ground_state": {"method": "r²SCAN", "program": "dft", "energy_above_hull_meV_per_atom": 0, "magnetic_order": "none"}, "notes_on_the_results": {"notes": ["The bands are r²SCAN's, corrected by a fit to HSE06's own levels at 48 k-points. Near the edges the fit misses a point that is left out of it by about 20 meV, on average.", "The bands have a gap of 1.59 eV, against a gap of 0.84 eV in r²SCAN with spin–orbit coupling.", "Within 0.3 eV of their top, the valence bands have maxima at A (one valley), at A (one valley, 0.06 eV lower) and at A (one valley, 0.25 eV lower). Near the conduction band's bottom the fit misses one of HSE06's own levels by 91 meV. Valleys with a barrier of under 15 meV between them count as one.", "The undoped values hang on the gap, and the coefficient above all on the assumption that electrons and holes have the same relaxation time. At 900 K they hold only for a perfect crystal, since a real one's defects can outnumber so few carriers. At 900 K the coefficient can be tens of μV/K off, since the sums count no state over 18 kT from the Fermi level. At 300 and 600 K the gap is too wide for the sums to give them."]}, "run_times": {"this_property": ["r²SCAN+SOC single point with band energies, 7 runs (8 atoms, 5×5×5 k-mesh): from 6 s (bands at 6 k-points) to 59 s (bands at 64 k-points) on 16 vCPUs, summing to 3.1 min.", "Gaussian-process model of a hybrid's correction to the bands, 4 runs: 1 to 2 s each on 4 vCPUs (AMD EPYC), summing to 6 s.", "HSE06+SOC single point with band energies, 3 runs (8 atoms, 3×3×3 k-mesh, light settings): from 1.8 min (bands at 12 k-points) to 6.3 min (bands at 18 k-points) on 16 vCPUs (Intel Xeon), summing to 10 min.", "BoltzTraP2, band interpolation and Boltzmann transport (8 atoms, 16 bands, 146 irreducible k-points): 7 s on 4 vCPUs (AMD EPYC).", "BoltzTraP2, band interpolation and search for valleys (8 atoms, 16 bands, 146 irreducible k-points): 4 s on 4 vCPUs (AMD EPYC).", "Together these used 3.5 vCPU-hours."]}}